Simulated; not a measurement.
{"formula": "SrMg4Ir2", "space_group": "P4_2/mnm", "property": "optical response and colour of a metal", "method": {"name": "r²SCAN", "program": "dft", "known_error": "In our tests on 21 metals, its reflectance near 633 nm missed the measured one by 4 percentage points in the median, but by 19 to 28 in copper, TiN and AuAl₂, and in an earlier test by 38 in VN."}, "notes": ["The spectrum is that of independent particles, without local fields or spin–orbit coupling. The free electrons' damping isn't calculated, but taken as 0.1 eV. The transitions between bands are smeared by 0.1 eV, and their lifetimes, which would smooth peaks and dips, are left out.", "A reflectance is a flat surface's at normal incidence, and the colour is that of its mirror reflection in daylight. They and ε are means over polarisations. The film is free-standing and has that mean ε, and the sunlight is AM1.5G. The sphere is far smaller than the wavelength, and a value for a range is a mean over photon energy. The dip is the lowest clear local minimum from 390 to 750 nm, and its place is only rough.", "The lowest plasmon is taken as the first energy at which ε₁ rises through zero with an ε₂ under 2, or under 5 if that zero is sharp. The strongest peak of energy loss can lie far higher. Over 8 eV ε₁ often grazes zero, so the plasmon can be many eV wide, and another zero could have counted. Its energy hasn't been tested against measurement."], "values": {"unscreened_plasma_energy_of_free_electrons_eV": 4.01, "polarisation_of_plasmon_and_onset": "none, as they are those of the mean ε", "lowest_plasmon_eV": 8.08, "interband_onset_eV": null, "reflectance_percent": {"450 nm": 55, "550 nm": 57, "633 nm": 56, "650 nm": 57}, "permittivity_at_633_nm": {"ε1": -3.6, "ε2": 19}, "dip_in_reflectance": {"wavelength_nm": 450, "reflectance_percent": 55}, "interband_ε2": {"0.5 eV": 40, "0.75 eV": 27, "1 eV": 25, "1.25 eV": 30, "1.5 eV": 29, "2 eV": 18, "3 eV": 13, "5 eV": 3.0}, "plasmonic_quality_−ε1/ε2_at_633_nm": 0.19, "colour_CIELAB": {"L*": 80, "a*": -1, "b*": 1, "C*": 1}, "sunlight_absorbed_by_an_opaque_piece_percent": 40, "daylight_through_a_10_nm_film_percent": 25, "width_of_hyperbolic_range_eV": 0.0, "absorption_of_a_small_sphere_in_water_um2_per_um3": {"400 to 700 nm": 17, "700 to 1350 nm": 5.2}, "mean_interband_ε2_from_800_to_2500_nm": 29}, "structure": {"cell": {"a": 8.183, "c": 4.323}, "sites": [["Sr", "2a", 0, 0, 0], ["Mg", "8i", 0.1685, 0.5872, 0], ["Ir", "4f", 0.2729, 0.2729, 0]], "relaxed_in": "r²SCAN", "starting_structure": "a calculated one from the Alexandria database"}, "ground_state": {"method": "r²SCAN", "program": "dft", "energy_above_hull_meV_per_atom": 58, "magnetic_order": "none"}, "notes_on_the_results": {"notes": ["The mean ε₁ first rises through zero at 0.95 eV, but with an ε₂ of 27 that is too damped to count as a plasmon. The lowest zero that is sharp, or has little loss, is the plasmon at 8.08 eV. By axis, the lowest plasmons are: none under 8 eV (a zero at 0.93 eV is too damped) across c and 7.89 eV (a zero at 0.97 eV is too damped) along c.", "Up to 8 eV, the mean ε₂ of the transitions between bands has a local peak of 31 at 1.4 eV. It is already over 1 at 0.3 eV, the lowest energy that is looked at, so no onset is given. A clear window, in which it stays under 1 just above the plasmon, is looked for only where the plasmon lies under 5 eV.", "At 633 nm, depending on the polarisation, it reflects 53% across c and 63% along c, a contrast of 9 points by the unrounded values.", "The absorption of a small sphere of it in water has no strong, clear peak between 0.5 and 5 eV, but rises to 160 μm² per μm³ by 5 eV. The sphere's plasmon needs ε₁ near −3.5 and a small ε₂.", "From 6.41 eV to 7.04 eV, ε₁ is negative for one polarisation and positive for another, and that is the widest of several such stretches. But to count as hyperbolic it has to be larger in size than ε₂ in both, and no such range is 0.05 eV wide. Within that stretch it comes nearest at 6.88 eV, where ε is −0.78 + 2.6i across c and 0.13 + 2.5i along c."]}, "run_times": {"this_property": ["r²SCAN single point with independent-particle optics (14 atoms, 216 k-points, 199 bands, k·p interpolation between the k-points): 3.0 min on 4 vCPUs (AMD EPYC)."]}}